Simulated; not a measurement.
{"formula": "Fe5Si3O12", "space_group": "Cc", "property": "band gap and magnetic moments under pressure", "method": {"name": "r²SCAN+U (U = 2.5 eV on Fe), from cells of slightly less and more volume with the shape and atoms relaxed, at 0 K", "program": "dft", "known_error": "In our tests of r²SCAN on nine mostly stiff crystals without moments, the gap's dE/d ln V was on average 1.0 eV from the measured one and its dE/dP 7 meV per GPa, though a soft crystal's error per GPa can be many times that, and those tests say nothing of a magnet's slopes."}, "notes": ["The remaining notes are on the crystal's structure and ground state.", "The crystal's structure is within 0.1 Å of space group R-3c.", "In our tests on oxides, the gap in r²SCAN with a U missed measured ones by 0.5 eV on average, and was about as often too wide as too narrow.", "r²SCAN+U can choose the wrong magnetic order, or give one to a crystal that really has none.", "With a U, an order of the d orbitals can distort a crystal far more than it really does."], "structure": {"cell": {"a": 11.749, "b": 16.626, "c": 10.156, "beta": 125.18}, "sites": [["Fe", "4a", 0, 0.0005, 0], ["Fe", "4a", 0, 0.1262, 0.7489], ["Fe", "4a", 0.0018, 0.3731, 0.253], ["Fe", "4a", 0.0626, 0.314, 0.6226], ["Fe", "4a", 0.19, 0.0632, 0.3768], ["Fe", "4a", 0.2509, 0.2501, 0.9999], ["Fe", "4a", 0.2519, 0.2495, 0.5013], ["Fe", "4a", 0.3112, 0.437, 0.6244], ["Fe", "4a", 0.4421, 0.1868, 0.3762], ["Fe", "4a", 0.4998, 0.0007, 0.5002], ["Si", "4a", 0.0613, 0.1877, 0.1251], ["Si", "4a", 0.1888, 0.4367, 0.8766], ["Si", "4a", 0.2495, 0.3759, 0.2489], ["Si", "4a", 0.2506, 0.1236, 0.7497], ["Si", "4a", 0.311, 0.0633, 0.1244], ["Si", "4a", 0.4402, 0.3133, 0.8775], ["O", "4a", 0.0016, 0.0976, 0.1177], ["O", "4a", 0.0506, 0.2588, 0.4158], ["O", "4a", 0.0838, 0.208, 0.9837], ["O", "4a", 0.0867, 0.3939, 0.1019], ["O", "4a", 0.1164, 0.4915, 0.4148], ["O", "4a", 0.1355, 0.3458, 0.8781], ["O", "4a", 0.1446, 0.0493, 0.7131], ["O", "4a", 0.1463, 0.0482, 0.9808], ["O", "4a", 0.1472, 0.4382, 0.6924], ["O", "4a", 0.1805, 0.1963, 0.7892], ["O", "4a", 0.2061, 0.1878, 0.3068], ["O", "4a", 0.2308, 0.3542, 0.3928], ["O", "4a", 0.2675, 0.1443, 0.6042], ["O", "4a", 0.2967, 0.3124, 0.6946], ["O", "4a", 0.322, 0.304, 0.211], ["O", "4a", 0.3504, 0.0613, 0.3074], ["O", "4a", 0.3535, 0.4528, 0.0191], ["O", "4a", 0.3544, 0.4509, 0.2865], ["O", "4a", 0.3653, 0.154, 0.1231], ["O", "4a", 0.3843, 0.0084, 0.5872], ["O", "4a", 0.4139, 0.1048, 0.8947], ["O", "4a", 0.417, 0.2945, 0.0187], ["O", "4a", 0.4536, 0.2399, 0.5934], ["O", "4a", 0.4985, 0.4035, 0.8822]], "relaxed_in": "r²SCAN+U (U = 2.5 eV on Fe)", "starting_structure": "a calculated one from the Materials Project"}, "values": {"gap_slope_with_pressure_meV_per_GPa": -13.8, "gap_slope_with_log_volume_eV": 2.25, "least_direct_gap_slope_with_log_volume_eV": 2.18, "log_moment_slope_with_log_volume": 0.03, "hydrostatic_bulk_modulus_GPa": 163}, "ground_state": {"method": "r²SCAN+U", "program": "dft", "energy_above_hull_meV_per_atom": 42, "band_gap_eV": 1.74, "magnetic_order": "ferrimagnetic"}, "notes_on_the_results": {"notes": ["With 2% less and more volume (steps of 0.02 in ln V), and the shape and atoms relaxed, in the same magnetic order, the pressure changes by +3.44 and −3.08 GPa, which is a bulk modulus of 163 GPa. Each 1% of volume changes a by 0.34%, b by 0.33% and c by 0.35%, and the angles too.", "The r²SCAN+U gap changes by −45 meV when squeezed and by +45 meV when stretched, so dE/d ln V is 2.25 eV and dE/dP is −13.8 meV per GPa.", "The least direct gap changes by −44 meV when squeezed and by +43 meV when stretched, so its dE/d ln V is 2.18 eV and its dE/dP is −13.4 meV per GPa.", "The integral of the spin density's size, which is 1.08 μB per atom, changes by −0.07% when squeezed and by +0.06% when stretched, so d ln m/d ln V is 0.03. The net moment doesn't change.", "The remaining notes are on the crystal's structure and ground state.", "The crystal's relaxation began in space group Ia-3d with 80 atoms in the primitive cell, and didn't keep that symmetry."]}, "run_times": {"this_property": ["r²SCAN+U relaxation in a fixed cell, 9 runs (80 atoms, 4×4×4 k-mesh, spin-polarised): from 5.0 min (4 steps) to 18 min (7 steps) on 32 vCPUs, summing to 92 min.", "r²SCAN+U single point with band energies, 3 runs (80 atoms, 4×4×4 k-mesh, bands at 85 k-points, spin-polarised): 11 to 15 min each on 16 vCPUs (Intel Xeon), summing to 37 min.", "Together these used 59 vCPU-hours."]}}